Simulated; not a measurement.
{"formula": "CaEuAu2Bi2", "space_group": "P3m1", "property": "Mössbauer parameters", "of": {"nucleus": "197Au"}, "method": {"name": "r²SCAN+rVV10", "program": "dft", "known_error": "Those of linear gold(I) were 11 to 38% too small, and those of square-planar gold(III) up to 1.9 mm/s off, most of all where the measured one is near zero. These runs use the DFT code's usual PAW data, as the ground state did."}, "notes": ["The hyperfine field rests on the calculated magnetic order, leaves out its orbital and dipolar parts, which can be as large, and isn't given as a value. It has hardly been tested at this nucleus, and may be several times off.", "Spin–orbit coupling is left out, which can move the gradients at and beside Eu, Au and Bi. In our tests it moved some heavy elements' by next to nothing, and Bi's in Bi₂Se₃ by over half.", "The gradients are those of the magnetic state, whose order, uneven filling of the orbitals or slight distortion can give a site a gradient or an asymmetry that the structure's symmetry forbids.", "The line was fitted to shifts from −1.47 to +2.45 mm/s, so one outside that range may be further off.", "The remaining notes are on the crystal's structure and ground state.", "r²SCAN puts Eu's filled 4f levels too high, which narrows the gap of a compound of divalent Eu or closes it, and its volume can be 5% too small."], "caution": "The crystal's structure or ground state is in some doubt; see the notes after the results.", "structure": {"cell": {"a": 4.811, "c": 7.871}, "sites": [["Ca", "1a", 0, 0, 0], ["Eu", "1a", 0, 0, 0.4971], ["Au", "1b", "1/3", "2/3", 0.1755], ["Au", "1c", "2/3", "1/3", 0.6934], ["Bi", "1b", "1/3", "2/3", 0.7797], ["Bi", "1c", "2/3", "1/3", 0.2724]], "relaxed_in": "r²SCAN+rVV10", "starting_structure": "a calculated one from the Open Quantum Materials Database"}, "values": {"sites": {"Au1": {"isomer_shift_mm_per_s": null, "quadrupole_splitting_mm_per_s": 0.76, "Vzz_1e21_V_per_m2": 7.19, "asymmetry": 0, "Vzz_axis": "along c (towards a neighbouring Bi)", "contact_hyperfine_field_T": null}, "Au2": {"isomer_shift_mm_per_s": null, "quadrupole_splitting_mm_per_s": 1.33, "Vzz_1e21_V_per_m2": 12.5, "asymmetry": 0, "Vzz_axis": "along c", "contact_hyperfine_field_T": null}}}, "ground_state": {"method": "r²SCAN+rVV10", "program": "dft", "energy_above_hull_meV_per_atom": 20, "magnetic_order": "ferromagnetic", "kind_of_order_is_decided_in_this_method": false}, "notes_on_the_results": {"notes": ["The parameters are for atoms at rest. Velocities are for the γ ray of 77.3 keV. The splitting has the sign of eQVzz, for the ground level's tabulated quadrupole moment Q of +547 mb (Stone, IAEA, INDC(NDS)-0833, 2021). A site's number counts its element's sites in the structure's order.", "At Au1 the isomer shift comes out as +2.35 mm/s.", "At Au1 the calculation gives a contact hyperfine field of −2.7 T, counted as positive along the crystal's net spin moment.", "At Au2 the isomer shift comes out as +2.77 mm/s.", "At Au2 the calculation gives a contact hyperfine field of +20.7 T, counted as positive along the crystal's net spin moment.", "By Löwdin's projections in the DFT code, Au1's d orbitals hold 9.70 electrons, and dxy + dx²−y² − (dxz + dyz)/2 − dz² is −0.05, with z along the axis of Vzz; Au2's d orbitals hold 9.69 electrons, and dxy + dx²−y² − (dxz + dyz)/2 − dz² is −0.06, with z along the axis of Vzz. These counts move charge from anions to cations, so they compare only between sites with like neighbours, and to about 0.03 electron. A positive imbalance makes Vzz more positive, but uneven p orbitals, which aren't counted, often outweigh it.", "The isomer shift is against a source in Pt, from the density at the nucleus by a straight line that is fitted to the measured shifts of 12 sites. It misses those by nearly a fifth of their range, so the shift isn't given as a value.", "The remaining notes are on the crystal's structure and ground state.", "The magnetic order is undecided, since the lowest states are too close to rank with confidence.", "Spin–orbit coupling takes the ground state's density of states at the Fermi level from 0.07 to 0.10 per eV per atom.", "r²SCAN+rVV10 can choose the wrong magnetic order in a metal."]}, "run_times": {"this_property": ["r²SCAN+rVV10 single point with electric field gradients (6 atoms, 3,087 k-points, spin-polarised): 3.3 min on 16 vCPUs (Intel Xeon).", "r²SCAN+rVV10 single point with electric field gradients on a coarser k-mesh as a check (6 atoms, 1,352 k-points, spin-polarised): 5.5 min on 4 vCPUs (Intel Xeon).", "r²SCAN+rVV10 single point (6 atoms, 800 k-points, spin-polarised): 51 s on 16 vCPUs (Intel Xeon).", "Together these used 89 vCPU-minutes."]}}